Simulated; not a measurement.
{"formula": "RuP4", "space_group": "P2_1/c", "property": "spin–orbit splittings at the band edges", "method": {"name": "r²SCAN with spin–orbit coupling", "program": "dft", "known_error": "In our tests on 11 semiconductors with no atom heavier than tellurium, r²SCAN's split-off energies were typically 5% under the measured ones (in Carrier and Wei, arXiv:cond-mat/0403409), while its gaps are usually too narrow, and its spin splittings have had only one test against measurement (Sakano et al., arXiv:1205.3005)."}, "notes": ["The bands, and so the gap, were made self-consistent with spin–orbit coupling, with no atom moved.", "The crystal has an inversion, which with time reversal keeps every level twofold, so no band's spins are split.", "Coordinates of k are in the reciprocal axes of the conventional cell."], "caution": "The crystal's structure or ground state is in some doubt; see the notes after the results.", "structure": {"cell": {"a": 4.703, "b": 4.691, "c": 7.122, "beta": 99.49}, "sites": [["Ru", "2a", 0, 0, 0], ["P", "4e", 0.2151, 0.1911, 0.7485], ["P", "4e", 0.3797, 0.6493, 0.0888]], "relaxed_in": "r²SCAN", "starting_structure": "a calculated one from the Materials Project"}, "values": {"r²SCAN_gap_without_the_coupling_eV": 0.96, "r²SCAN_gap_with_the_coupling_eV": 0.96, "valence_top_at": "near k = (0.5, 0.46, 0)", "conduction_bottom_at": "near k = (0.28, 0.19, −0.37)", "valence_spin_splitting_meV": 0, "valence_spin_splitting_coefficient_α_eV_Å": 0, "conduction_spin_splitting_meV": 0, "conduction_spin_splitting_coefficient_α_eV_Å": 0}, "measured": ["Measured: band gap 0.38 eV (r, CdP4 type, powder, 300 to 500 K, thermal gap, twice the resistivity activation energy, resistivity vs temperature)."], "ground_state": {"method": "r²SCAN", "program": "dft", "energy_above_hull_meV_per_atom": 17, "magnetic_order": "none"}, "notes_on_the_results": {"notes": ["Without the coupling, neither edge is a threefold level that lies clear of the other bands, so no split-off energy is given.", "The remaining notes are on the crystal's structure and ground state.", "The crystal lies 17 meV per atom above another structure of this formula, a measured one (COD 1534314) in space group P-1.", "At its size, the gap in r²SCAN is typically 20 to 40% too narrow, by our tests, and can be under half the real one."]}, "run_times": {"this_property": ["r²SCAN+SOC single point with band energies (10 atoms, 90 k-points, with a search for the band edges over many further k-points): 7 s on 16 vCPUs (AMD EPYC)."]}}